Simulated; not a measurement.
{"material": "amorphous Er₂Zr₂O₇ on GaN", "family": "amorphous insulators on GaN and silicon carbide", "design": {"channel": "GaN", "host": "Er", "guest": "Zr", "share": 0.5, "nitrogen": 0}, "what": "one periodic stack of partly crystallised Er₂Zr₂O₇ and GaN(0001), with two interfaces", "formula": "Er18Ga120Zr18H18N120O72", "method": "Quenched from the melt with the learned potential PET-MAD, and partly relaxed in r²SCAN (our DFT code) with the channel's inner planes held. The barriers use this stack's line-up, HSE06 edges for the channel, and dielectric-dependent PBE0 edges for the vibrating glass. The channel is two mirrored halves, whose backs are capped with hydrogen and face each other across a gap.", "check_against_measurements": {"summary": "Barriers for holes were compared with 18 photoemission values from three groups, mostly of simple oxides on GaN. A change of insulator within one group's values was 0.63 eV off, against 1.03 eV for predicting no change, but among the metal oxides alone it was hardly better than predicting no change. Barriers for electrons failed the same check (1.6 eV off, no better than no change), and oxynitrides, the interface's own dipole and the other properties are unchecked.", "properties": {"barrier for holes": {"bar": "missed, with an error in a change of 0.63 eV, where 0.5 was allowed and predicting no change gives 1.03", "least_change_taken_as_resolved": "0.65 eV"}}, "failed": {"barrier for electrons": "an error in a change of 1.63 eV, against a bar of 0.50 and 1.60 for predicting no change"}}, "known_limit": "Against 12 measured cases on GaN and SiC, ten of this method's conduction edges were within about 0.8 eV, as often high as low. MgO's was about 3 eV too low, and that of an oxide of Al and Ti 1.5 eV too high. So a change in the barrier for electrons between insulators was no better than predicting none. Where our DFT code holds a lanthanide's 4f shell in the core, it uses pslibrary's PAW files with an added f projector. That projector was set by agreement with VASP, so a repeat in VASP isn't wholly independent.", "caveats": ["The learned potential treated Er as Y. DFT has Er with its 4f shell in the core, so the edges leave out any 4f levels.", "By our own rule, a cell is partly crystallised if its cations' strongest Bragg peak is over half a perfect crystal's. Glassy ones have 0.15 to 0.4 of it, and some lie between.", "The hybrid's gaps of these glasses can miss those of real films by about 2 eV either way. Silica's is 9.9 eV against a measured 8.9 (Afanas'ev and Stesmans, 2000), and MgO's barriers on GaN are 2.3 eV for holes and 0.1 for electrons, against a measured 1.2 and 2.8 (Supardan and colleagues, 2019)."], "caution": "Some of these results are doubtful; see the notes after them.", "against_photoemission": "This very pair wasn't compared. In the check's ZrO₂ on GaN, the insulator's conduction edge over the channel's valence edge is 0.32 eV below one group's measured value, and the barrier for holes is 0.75 eV above one group's measured value. This design may miss by another amount.", "quench_ps": 13.8, "partly_crystallised": true, "strongest_bragg_peak_of_the_cations": 0.635, "barriers_ev": {"electrons": 1.756, "holes": 0.93}, "r2scan_gap_at_one_k_point_ev": 2.186, "largest_force_left_ev_angstrom": 1.073, "structure_from_learned_potential": {"lattice_angstrom": [[9.567, 5.524, 0.0], [-9.567, 5.524, 0.0], [0.0, 0.0, 45.21]], "sites_fractional": [["Ga", 0.0007, 0.504, 0.6221], ["Ga", 0.1657, 0.8312, 0.6186], ["Ga", 0.998, 0.9997, 0.6199], ["Ga", 0.1693, 0.3435, 0.6217], ["Ga", 0.3355, 0.6722, 0.6201], ["Ga", 0.3339, 0.164, 0.6225], ["Ga", 0.4969, 0.4945, 0.6211], ["Ga", 0.6643, 0.8335, 0.6172], ["Ga", 0.5053, 0.0031, 0.6205], ["Ga", 0.6695, 0.3341, 0.6215], ["Ga", 0.8263, 0.6647, 0.6202], ["Ga", 0.8345, 0.1692, 0.6212], ["N", 0.1651, 0.6644, 0.6057], ["N", 0.3352, 0.0003, 0.6068], ["N", 0.1685, 0.1715, 0.6084], ["N", 0.3355, 0.5037, 0.6067], ["N", 0.4989, 0.8361, 0.6051], ["N", 0.5002, 0.3293, 0.6071], ["N", 0.6611, 0.6637, 0.6056], ["N", 0.8337, 0.0032, 0.6062], ["N", 0.6699, 0.1696, 0.6063], ["N", 0.8341, 0.5016, 0.6071], ["N", 0.9967, 0.8321, 0.6062], ["N", 1.0, 0.3361, 0.6074], ["Ga", 0.1661, 0.6656, 0.563], ["Ga", 0.3341, 0.0006, 0.5634], ["Ga", 0.1677, 0.168, 0.5641], ["Ga", 0.3338, 0.5005, 0.5635], ["Ga", 0.4991, 0.8336, 0.5625], ["Ga", 0.5001, 0.3325, 0.5637], ["Ga", 0.6657, 0.6655, 0.5628], ["Ga", 0.8338, 0.0012, 0.5629], ["Ga", 0.6672, 0.1672, 0.5633], ["Ga", 0.8337, 0.5, 0.5636], ["Ga", 0.9992, 0.833, 0.563], ["Ga", 0.0001, 0.3338, 0.5638], ["N", 0.0, 0.5, 0.549], ["N", 0.1667, 0.8333, 0.549], ["N", 0.0, 0.0, 0.549], ["N", 0.1667, 0.3333, 0.549], ["N", 0.3333, 0.6667, 0.549], ["N", 0.3333, 0.1667, 0.549], ["N", 0.5, 0.5, 0.549], ["N", 0.6667, 0.8333, 0.549], ["N", 0.5, 0.0, 0.549], ["N", 0.6667, 0.3333, 0.549], ["N", 0.8333, 0.6667, 0.549], ["N", 0.8333, 0.1667, 0.549], ["Ga", 0.0, 0.5, 0.5057], ["Ga", 0.1667, 0.8333, 0.5057], ["Ga", 0.0, 0.0, 0.5057], ["Ga", 0.1667, 0.3333, 0.5057], ["Ga", 0.3333, 0.6667, 0.5057], ["Ga", 0.3333, 0.1667, 0.5057], ["Ga", 0.5, 0.5, 0.5057], ["Ga", 0.6667, 0.8333, 0.5057], ["Ga", 0.5, 0.0, 0.5057], ["Ga", 0.6667, 0.3333, 0.5057], ["Ga", 0.8333, 0.6667, 0.5057], ["Ga", 0.8333, 0.1667, 0.5057], ["N", 0.1667, 0.6667, 0.4916], ["N", 0.3333, 1.0, 0.4916], ["N", 0.1667, 0.1667, 0.4916], ["N", 0.3333, 0.5, 0.4916], ["N", 0.5, 0.8333, 0.4916], ["N", 0.5, 0.3333, 0.4916], ["N", 0.6667, 0.6667, 0.4916], ["N", 0.8333, 1.0, 0.4916], ["N", 0.6667, 0.1667, 0.4916], ["N", 0.8333, 0.5, 0.4916], ["N", 0.0, 0.8333, 0.4916], ["N", 1.0, 0.3333, 0.4916], ["Ga", 0.1667, 0.6667, 0.4483], ["Ga", 0.3333, 1.0, 0.4483], ["Ga", 0.1667, 0.1667, 0.4483], ["Ga", 0.3333, 0.5, 0.4483], ["Ga", 0.5, 0.8333, 0.4483], ["Ga", 0.5, 0.3333, 0.4483], ["Ga", 0.6667, 0.6667, 0.4483], ["Ga", 0.8333, 1.0, 0.4483], ["Ga", 0.6667, 0.1667, 0.4483], ["Ga", 0.8333, 0.5, 0.4483], ["Ga", 0.0, 0.8333, 0.4483], ["Ga", 1.0, 0.3333, 0.4483], ["N", 0.0, 0.5, 0.4341], ["N", 0.1667, 0.8333, 0.4341], ["N", 0.0, 0.0, 0.4341], ["N", 0.1667, 0.3333, 0.4341], ["N", 0.3333, 0.6667, 0.4341], ["N", 0.3333, 0.1667, 0.4341], ["N", 0.5, 0.5, 0.4341], ["N", 0.6667, 0.8333, 0.4341], ["N", 0.5, 0.0, 0.4341], ["N", 0.6667, 0.3333, 0.4341], ["N", 0.8333, 0.6667, 0.4341], ["N", 0.8333, 0.1667, 0.4341], ["Ga", 0.0, 0.5, 0.3908], ["Ga", 0.1667, 0.8333, 0.3908], ["Ga", 0.0, 0.0, 0.3908], ["Ga", 0.1667, 0.3333, 0.3908], ["Ga", 0.3333, 0.6667, 0.3908], ["Ga", 0.3333, 0.1667, 0.3908], ["Ga", 0.5, 0.5, 0.3908], ["Ga", 0.6667, 0.8333, 0.3908], ["Ga", 0.5, 0.0, 0.3908], ["Ga", 0.6667, 0.3333, 0.3908], ["Ga", 0.8333, 0.6667, 0.3908], ["Ga", 0.8333, 0.1667, 0.3908], ["N", 0.1667, 0.6667, 0.3767], ["N", 0.3333, 1.0, 0.3767], ["N", 0.1667, 0.1667, 0.3767], ["N", 0.3333, 0.5, 0.3767], ["N", 0.5, 0.8333, 0.3767], ["N", 0.5, 0.3333, 0.3767], ["N", 0.6667, 0.6667, 0.3767], ["N", 0.8333, 1.0, 0.3767], ["N", 0.6667, 0.1667, 0.3767], ["N", 0.8333, 0.5, 0.3767], ["N", 0.0, 0.8333, 0.3767], ["N", 1.0, 0.3333, 0.3767], ["H", 0.3333, 1.0, 0.3541], ["H", 0.1667, 0.1667, 0.3541], ["H", 0.3333, 0.5, 0.3541], ["H", 0.5, 0.8333, 0.3541], ["H", 0.6667, 0.6667, 0.3541], ["H", 0.6667, 0.1667, 0.3541], ["H", 0.8333, 0.5, 0.3541], ["H", 0.0, 0.8333, 0.3541], ["H", 1.0, 0.3333, 0.3541], ["Ga", 0.9999, 0.5071, 0.9985], ["Ga", 0.1718, 0.8445, 0.9987], ["Ga", 0.9998, 0.0038, 0.9986], ["Ga", 0.1648, 0.3324, 0.0071], ["Ga", 0.3357, 0.6713, 0.0075], ["Ga", 0.3364, 0.1723, 0.9988], ["Ga", 0.5038, 0.4964, 0.9981], ["Ga", 0.6698, 0.8365, 0.0001], ["Ga", 0.5014, 0.001, 0.0001], ["Ga", 0.6646, 0.333, 0.9992], ["Ga", 0.8337, 0.6691, 0.9977], ["Ga", 0.8338, 0.1703, 0.0013], ["N", 0.1687, 0.6732, 0.0136], ["N", 0.3362, 0.0059, 0.014], ["N", 0.168, 0.168, 0.0149], ["N", 0.3356, 0.5013, 0.0128], ["N", 0.503, 0.8346, 0.0156], ["N", 0.5008, 0.3342, 0.0148], ["N", 0.6661, 0.6661, 0.0134], ["N", 0.8351, 0.0037, 0.0148], ["N", 0.6656, 0.1675, 0.0145], ["N", 0.8319, 0.5016, 0.0135], ["N", 0.0012, 0.8367, 0.0131], ["N", 0.0028, 0.3417, 0.0145], ["Ga", 0.1646, 0.6676, 0.0578], ["Ga", 0.3337, 0.0009, 0.057], ["Ga", 0.1668, 0.1643, 0.0581], ["Ga", 0.3357, 0.5001, 0.0586], ["Ga", 0.5029, 0.8358, 0.0586], ["Ga", 0.5004, 0.333, 0.0573], ["Ga", 0.6674, 0.6665, 0.0566], ["Ga", 0.834, 0.0004, 0.0574], ["Ga", 0.6661, 0.1671, 0.0574], ["Ga", 0.8321, 0.5003, 0.0567], ["Ga", 0.9995, 0.8334, 0.0565], ["Ga", 0.9986, 0.3344, 0.0582], ["N", 0.0, 0.5, 0.0716], ["N", 0.1667, 0.8333, 0.0716], ["N", 0.0, 0.0, 0.0716], ["N", 0.1667, 0.3333, 0.0716], ["N", 0.3333, 0.6667, 0.0716], ["N", 0.3333, 0.1667, 0.0716], ["N", 0.5, 0.5, 0.0716], ["N", 0.6667, 0.8333, 0.0716], ["N", 0.5, 0.0, 0.0716], ["N", 0.6667, 0.3333, 0.0716], ["N", 0.8333, 0.6667, 0.0716], ["N", 0.8333, 0.1667, 0.0716], ["Ga", 0.0, 0.5, 0.1149], ["Ga", 0.1667, 0.8333, 0.1149], ["Ga", 0.0, 0.0, 0.1149], ["Ga", 0.1667, 0.3333, 0.1149], ["Ga", 0.3333, 0.6667, 0.1149], ["Ga", 0.3333, 0.1667, 0.1149], ["Ga", 0.5, 0.5, 0.1149], ["Ga", 0.6667, 0.8333, 0.1149], ["Ga", 0.5, 0.0, 0.1149], ["Ga", 0.6667, 0.3333, 0.1149], ["Ga", 0.8333, 0.6667, 0.1149], ["Ga", 0.8333, 0.1667, 0.1149], ["N", 0.1667, 0.6667, 0.1291], ["N", 0.3333, 1.0, 0.1291], ["N", 0.1667, 0.1667, 0.1291], ["N", 0.3333, 0.5, 0.1291], ["N", 0.5, 0.8333, 0.1291], ["N", 0.5, 0.3333, 0.1291], ["N", 0.6667, 0.6667, 0.1291], ["N", 0.8333, 1.0, 0.1291], ["N", 0.6667, 0.1667, 0.1291], ["N", 0.8333, 0.5, 0.1291], ["N", 0.0, 0.8333, 0.1291], ["N", 1.0, 0.3333, 0.1291], ["Ga", 0.1667, 0.6667, 0.1723], ["Ga", 0.3333, 1.0, 0.1723], ["Ga", 0.1667, 0.1667, 0.1723], ["Ga", 0.3333, 0.5, 0.1723], ["Ga", 0.5, 0.8333, 0.1723], ["Ga", 0.5, 0.3333, 0.1723], ["Ga", 0.6667, 0.6667, 0.1723], ["Ga", 0.8333, 1.0, 0.1723], ["Ga", 0.6667, 0.1667, 0.1723], ["Ga", 0.8333, 0.5, 0.1723], ["Ga", 0.0, 0.8333, 0.1723], ["Ga", 1.0, 0.3333, 0.1723], ["N", 0.0, 0.5, 0.1865], ["N", 0.1667, 0.8333, 0.1865], ["N", 0.0, 0.0, 0.1865], ["N", 0.1667, 0.3333, 0.1865], ["N", 0.3333, 0.6667, 0.1865], ["N", 0.3333, 0.1667, 0.1865], ["N", 0.5, 0.5, 0.1865], ["N", 0.6667, 0.8333, 0.1865], ["N", 0.5, 0.0, 0.1865], ["N", 0.6667, 0.3333, 0.1865], ["N", 0.8333, 0.6667, 0.1865], ["N", 0.8333, 0.1667, 0.1865], ["Ga", 0.0, 0.5, 0.2298], ["Ga", 0.1667, 0.8333, 0.2298], ["Ga", 0.0, 0.0, 0.2298], ["Ga", 0.1667, 0.3333, 0.2298], ["Ga", 0.3333, 0.6667, 0.2298], ["Ga", 0.3333, 0.1667, 0.2298], ["Ga", 0.5, 0.5, 0.2298], ["Ga", 0.6667, 0.8333, 0.2298], ["Ga", 0.5, 0.0, 0.2298], ["Ga", 0.6667, 0.3333, 0.2298], ["Ga", 0.8333, 0.6667, 0.2298], ["Ga", 0.8333, 0.1667, 0.2298], ["N", 0.1667, 0.6667, 0.2439], ["N", 0.3333, 1.0, 0.2439], ["N", 0.1667, 0.1667, 0.2439], ["N", 0.3333, 0.5, 0.2439], ["N", 0.5, 0.8333, 0.2439], ["N", 0.5, 0.3333, 0.2439], ["N", 0.6667, 0.6667, 0.2439], ["N", 0.8333, 1.0, 0.2439], ["N", 0.6667, 0.1667, 0.2439], ["N", 0.8333, 0.5, 0.2439], ["N", 0.0, 0.8333, 0.2439], ["N", 1.0, 0.3333, 0.2439], ["H", 0.3333, 1.0, 0.2665], ["H", 0.1667, 0.1667, 0.2665], ["H", 0.3333, 0.5, 0.2665], ["H", 0.5, 0.8333, 0.2665], ["H", 0.6667, 0.6667, 0.2665], ["H", 0.6667, 0.1667, 0.2665], ["H", 0.8333, 0.5, 0.2665], ["H", 0.0, 0.8333, 0.2665], ["H", 1.0, 0.3333, 0.2665], ["O", 0.5566, 0.8813, 0.8264], ["O", 0.0424, 0.9111, 0.7693], ["Zr", 0.1961, 0.5464, 0.6889], ["O", 0.347, 0.658, 0.8529], ["Zr", 0.7311, 0.5324, 0.7515], ["O", 0.6873, 0.7541, 0.8468], ["O", 0.3347, 0.1959, 0.9592], ["O", 0.7278, 0.8614, 0.7146], ["O", 0.3179, 0.2863, 0.7175], ["O", 0.9288, 0.3968, 0.8587], ["O", 0.8072, 0.1729, 0.9018], ["Zr", 0.405, 0.7632, 0.7468], ["O", 0.7597, 0.1314, 0.8456], ["O", 0.6461, 0.2878, 0.897], ["Zr", 0.6103, 0.1198, 0.8731], ["Zr", 0.7126, 0.0566, 0.8034], ["O", 0.7095, 0.3548, 0.7231], ["Zr", 0.0147, 0.7096, 0.9323], ["O", 0.8026, 0.6654, 0.6607], ["Er", 0.0813, 0.7452, 0.7511], ["O", 0.1731, 0.3684, 0.6634], ["O", 0.2014, 0.742, 0.9093], ["Er", 0.9905, 0.8188, 0.6825], ["O", 0.7697, 0.1535, 0.7194], ["O", 0.5748, 0.5093, 0.7215], ["O", 0.329, 0.152, 0.6642], ["Er", 0.6328, 0.6637, 0.6856], ["O", 0.7127, 0.415, 0.8318], ["O", 0.4546, 0.4358, 0.839], ["Er", 0.1228, 0.5812, 0.874], ["O", 0.226, 0.7147, 0.7177], ["Er", 0.3313, 0.8183, 0.8215], ["Zr", 0.7683, 0.4981, 0.8728], ["Er", 0.3331, 0.9285, 0.689], ["O", 0.5377, 0.4324, 0.777], ["O", 0.1347, 0.4021, 0.8917], ["Er", 0.2276, 0.0981, 0.7483], ["O", 0.012, 0.0413, 0.9593], ["Zr", 0.366, 0.9142, 0.9266], ["O", 0.507, 0.9222, 0.715], ["Zr", 0.8631, 0.8828, 0.75], ["O", 0.3249, 0.6835, 0.6605], ["Zr", 0.8415, 0.3382, 0.6895], ["O", 0.2806, 0.7945, 0.7743], ["O", 0.8466, 0.1969, 0.9619], ["Er", 0.8309, 0.3433, 0.9321], ["O", 0.4323, 0.6285, 0.7744], ["O", 0.6878, 0.3348, 0.6627], ["O", 0.9236, 0.5418, 0.904], ["Zr", 0.9691, 0.2254, 0.8691], ["Er", 0.4917, 0.2683, 0.8156], ["Er", 0.5744, 0.622, 0.8091], ["O", 0.8275, 0.171, 0.6636], ["O", 0.1587, 0.3018, 0.844], ["Er", 0.0987, 0.1627, 0.8081], ["O", 0.8744, 0.7056, 0.7252], ["O", 0.8468, 0.0198, 0.7773], ["O", 0.506, 0.4796, 0.9579], ["Zr", 0.3248, 0.43, 0.8736], ["O", 0.0222, 0.4013, 0.7157], ["O", 0.4812, 0.9551, 0.9615], ["Er", 0.9782, 0.2388, 0.7489], ["O", 0.649, 0.3186, 0.9583], ["O", 0.9457, 0.032, 0.842], ["O", 0.9053, 0.5487, 0.7698], ["Zr", 0.5467, 0.7796, 0.8702], ["O", 0.1605, 0.9227, 0.7159], ["Er", 0.1657, 0.0824, 0.924], ["O", 0.1147, 0.6484, 0.8279], ["O", 0.6391, 0.5032, 0.9041], ["O", 0.1821, 0.8631, 0.9577], ["Zr", 0.6775, 0.9857, 0.6862], ["Er", 0.9184, 0.4473, 0.8122], ["O", 0.9966, 0.9962, 0.6609], ["O", 0.0011, 0.4971, 0.6642], ["O", 0.2838, 0.1439, 0.7959], ["Er", 0.1523, 0.1819, 0.6836], ["O", 0.6531, 0.8369, 0.6579], ["Er", 0.8319, 0.029, 0.9337], ["O", 0.7383, 0.7033, 0.7739], ["O", 0.4343, 0.1217, 0.726], ["O", 0.8424, 0.6837, 0.9568], ["O", 0.9963, 0.5314, 0.9589], ["O", 0.1576, 0.8213, 0.6589], ["Zr", 0.4997, 0.3133, 0.9282], ["O", 0.7324, 0.8506, 0.8996], ["O", 0.5281, 0.01, 0.6613], ["O", 0.9345, 0.2658, 0.7959], ["Zr", 0.8862, 0.8719, 0.8711], ["O", 0.0223, 0.0837, 0.7263], ["O", 0.3336, 0.2974, 0.9021], ["Zr", 0.5992, 0.1242, 0.7438], ["O", 0.6772, 0.8426, 0.9603], ["O", 0.8823, 0.6937, 0.8602], ["Er", 0.5118, 0.3177, 0.6918], ["O", 0.4689, 0.0818, 0.8416], ["O", 0.6539, 0.202, 0.7854], ["Er", 0.6399, 0.6647, 0.932], ["O", 0.5134, 0.9284, 0.8935], ["O", 0.4642, 0.6131, 0.8977], ["O", 0.4959, 0.4739, 0.6615], ["O", 0.9992, 0.0937, 0.8979], ["O", 0.3831, 0.0877, 0.9126], ["O", 0.015, 0.8628, 0.9064], ["Zr", 0.3866, 0.4494, 0.7481], ["O", 0.3615, 0.5786, 0.7186], ["O", 0.5652, 0.9495, 0.7685], ["O", 0.1953, 0.3082, 0.7661]]}, "structure_after_r2scan": {"lattice_angstrom": [[9.567, 5.524, 0.0], [-9.567, 5.524, 0.0], [0.0, 0.0, 45.21]], "sites_fractional": [["Ga", 0.9975, 0.5022, 0.6223], ["Ga", 0.1626, 0.8311, 0.6193], ["Ga", 0.9968, 0.0009, 0.6199], ["Ga", 0.1673, 0.3427, 0.6216], ["Ga", 0.3326, 0.6707, 0.6206], ["Ga", 0.3301, 0.1647, 0.6231], ["Ga", 0.4969, 0.496, 0.6219], ["Ga", 0.6622, 0.8319, 0.6182], ["Ga", 0.5016, 0.0019, 0.6207], ["Ga", 0.6658, 0.3331, 0.622], ["Ga", 0.8269, 0.6656, 0.6202], ["Ga", 0.8308, 0.1676, 0.6214], ["N", 0.1624, 0.6642, 0.6061], ["N", 0.3324, 0.0006, 0.6072], ["N", 0.1664, 0.172, 0.608], ["N", 0.3345, 0.5036, 0.607], ["N", 0.4972, 0.835, 0.6056], ["N", 0.4976, 0.3296, 0.6075], ["N", 0.6608, 0.664, 0.6059], ["N", 0.8307, 0.0019, 0.6065], ["N", 0.6668, 0.1687, 0.6065], ["N", 0.8314, 0.5003, 0.6073], ["N", 0.9956, 0.8334, 0.6061], ["N", 0.9972, 0.3348, 0.6076], ["Ga", 0.1658, 0.6658, 0.5633], ["Ga", 0.3337, 0.0007, 0.5637], ["Ga", 0.1675, 0.1681, 0.564], ["Ga", 0.3339, 0.5006, 0.5637], ["Ga", 0.499, 0.8335, 0.5629], ["Ga", 0.4997, 0.3326, 0.5641], ["Ga", 0.6656, 0.6657, 0.5631], ["Ga", 0.8333, 0.0009, 0.5632], ["Ga", 0.6668, 0.1672, 0.5635], ["Ga", 0.8333, 0.4998, 0.5638], ["Ga", 0.9992, 0.8332, 0.5631], ["Ga", 0.9997, 0.3337, 0.5639], ["N", 0.0, 0.5, 0.549], ["N", 0.1667, 0.8333, 0.549], ["N", 0.0, 0.0, 0.549], ["N", 0.1667, 0.3333, 0.549], ["N", 0.3333, 0.6667, 0.549], ["N", 0.3333, 0.1667, 0.549], ["N", 0.5, 0.5, 0.549], ["N", 0.6667, 0.8333, 0.549], ["N", 0.5, 0.0, 0.549], ["N", 0.6667, 0.3333, 0.549], ["N", 0.8333, 0.6667, 0.549], ["N", 0.8333, 0.1667, 0.549], ["Ga", 0.0, 0.5, 0.5057], ["Ga", 0.1667, 0.8333, 0.5057], ["Ga", 0.0, 0.0, 0.5057], ["Ga", 0.1667, 0.3333, 0.5057], ["Ga", 0.3333, 0.6667, 0.5057], ["Ga", 0.3333, 0.1667, 0.5057], ["Ga", 0.5, 0.5, 0.5057], ["Ga", 0.6667, 0.8333, 0.5057], ["Ga", 0.5, 0.0, 0.5057], ["Ga", 0.6667, 0.3333, 0.5057], ["Ga", 0.8333, 0.6667, 0.5057], ["Ga", 0.8333, 0.1667, 0.5057], ["N", 0.1667, 0.6667, 0.4916], ["N", 0.3333, 1.0, 0.4916], ["N", 0.1667, 0.1667, 0.4916], ["N", 0.3333, 0.5, 0.4916], ["N", 0.5, 0.8333, 0.4916], ["N", 0.5, 0.3333, 0.4916], ["N", 0.6667, 0.6667, 0.4916], ["N", 0.8333, 1.0, 0.4916], ["N", 0.6667, 0.1667, 0.4916], ["N", 0.8333, 0.5, 0.4916], ["N", 0.0, 0.8333, 0.4916], ["N", 1.0, 0.3333, 0.4916], ["Ga", 0.1667, 0.6667, 0.4483], ["Ga", 0.3333, 1.0, 0.4483], ["Ga", 0.1667, 0.1667, 0.4483], ["Ga", 0.3333, 0.5, 0.4483], ["Ga", 0.5, 0.8333, 0.4483], ["Ga", 0.5, 0.3333, 0.4483], ["Ga", 0.6667, 0.6667, 0.4483], ["Ga", 0.8333, 1.0, 0.4483], ["Ga", 0.6667, 0.1667, 0.4483], ["Ga", 0.8333, 0.5, 0.4483], ["Ga", 0.0, 0.8333, 0.4483], ["Ga", 1.0, 0.3333, 0.4483], ["N", 0.0, 0.5, 0.4341], ["N", 0.1667, 0.8333, 0.4341], ["N", 0.0, 0.0, 0.4341], ["N", 0.1667, 0.3333, 0.4341], ["N", 0.3333, 0.6667, 0.4341], ["N", 0.3333, 0.1667, 0.4341], ["N", 0.5, 0.5, 0.4341], ["N", 0.6667, 0.8333, 0.4341], ["N", 0.5, 0.0, 0.4341], ["N", 0.6667, 0.3333, 0.4341], ["N", 0.8333, 0.6667, 0.4341], ["N", 0.8333, 0.1667, 0.4341], ["Ga", 0.0, 0.5, 0.3908], ["Ga", 0.1667, 0.8333, 0.3908], ["Ga", 0.0, 0.0, 0.3908], ["Ga", 0.1667, 0.3333, 0.3908], ["Ga", 0.3333, 0.6667, 0.3908], ["Ga", 0.3333, 0.1667, 0.3908], ["Ga", 0.5, 0.5, 0.3908], ["Ga", 0.6667, 0.8333, 0.3908], ["Ga", 0.5, 0.0, 0.3908], ["Ga", 0.6667, 0.3333, 0.3908], ["Ga", 0.8333, 0.6667, 0.3908], ["Ga", 0.8333, 0.1667, 0.3908], ["N", 0.1667, 0.6667, 0.3767], ["N", 0.3333, 1.0, 0.3767], ["N", 0.1667, 0.1667, 0.3767], ["N", 0.3333, 0.5, 0.3767], ["N", 0.5, 0.8333, 0.3767], ["N", 0.5, 0.3333, 0.3767], ["N", 0.6667, 0.6667, 0.3767], ["N", 0.8333, 1.0, 0.3767], ["N", 0.6667, 0.1667, 0.3767], ["N", 0.8333, 0.5, 0.3767], ["N", 0.0, 0.8333, 0.3767], ["N", 1.0, 0.3333, 0.3767], ["H", 0.3333, 1.0, 0.3541], ["H", 0.1667, 0.1667, 0.3541], ["H", 0.3333, 0.5, 0.3541], ["H", 0.5, 0.8333, 0.3541], ["H", 0.6667, 0.6667, 0.3541], ["H", 0.6667, 0.1667, 0.3541], ["H", 0.8333, 0.5, 0.3541], ["H", 0.0, 0.8333, 0.3541], ["H", 1.0, 0.3333, 0.3541], ["Ga", 0.9978, 0.5041, 0.9987], ["Ga", 0.1706, 0.8425, 0.9983], ["Ga", 0.9989, 0.0025, 0.9985], ["Ga", 0.1639, 0.3314, 0.0065], ["Ga", 0.3348, 0.6712, 0.0067], ["Ga", 0.3352, 0.1714, 0.9985], ["Ga", 0.5028, 0.4954, 0.9977], ["Ga", 0.6688, 0.8346, 0.9991], ["Ga", 0.4988, 0.9988, 0.9989], ["Ga", 0.6624, 0.3315, 0.9991], ["Ga", 0.8318, 0.6674, 0.9976], ["Ga", 0.8312, 0.1672, 0.0006], ["N", 0.1672, 0.6714, 0.0135], ["N", 0.3348, 0.0044, 0.0137], ["N", 0.1668, 0.1671, 0.0147], ["N", 0.3346, 0.5009, 0.0128], ["N", 0.5029, 0.8342, 0.0151], ["N", 0.4992, 0.3334, 0.0148], ["N", 0.665, 0.6652, 0.0133], ["N", 0.8338, 0.0016, 0.0145], ["N", 0.6634, 0.1653, 0.0141], ["N", 0.8304, 0.5001, 0.0137], ["N", 0.0003, 0.8352, 0.0129], ["N", 0.0007, 0.3386, 0.0143], ["Ga", 0.1646, 0.6676, 0.0575], ["Ga", 0.3337, 0.0008, 0.0566], ["Ga", 0.1667, 0.1643, 0.0579], ["Ga", 0.3356, 0.5001, 0.0582], ["Ga", 0.503, 0.836, 0.0581], ["Ga", 0.5002, 0.333, 0.0571], ["Ga", 0.6672, 0.6666, 0.0564], ["Ga", 0.8337, 0.0, 0.0571], ["Ga", 0.6656, 0.1667, 0.057], ["Ga", 0.8317, 0.5001, 0.0566], ["Ga", 0.9994, 0.8332, 0.0563], ["Ga", 0.9982, 0.334, 0.0579], ["N", 0.0, 0.5, 0.0716], ["N", 0.1667, 0.8333, 0.0716], ["N", 0.0, 0.0, 0.0716], ["N", 0.1667, 0.3333, 0.0716], ["N", 0.3333, 0.6667, 0.0716], ["N", 0.3333, 0.1667, 0.0716], ["N", 0.5, 0.5, 0.0716], ["N", 0.6667, 0.8333, 0.0716], ["N", 0.5, 0.0, 0.0716], ["N", 0.6667, 0.3333, 0.0716], ["N", 0.8333, 0.6667, 0.0716], ["N", 0.8333, 0.1667, 0.0716], ["Ga", 0.0, 0.5, 0.1149], ["Ga", 0.1667, 0.8333, 0.1149], ["Ga", 0.0, 0.0, 0.1149], ["Ga", 0.1667, 0.3333, 0.1149], ["Ga", 0.3333, 0.6667, 0.1149], ["Ga", 0.3333, 0.1667, 0.1149], ["Ga", 0.5, 0.5, 0.1149], ["Ga", 0.6667, 0.8333, 0.1149], ["Ga", 0.5, 0.0, 0.1149], ["Ga", 0.6667, 0.3333, 0.1149], ["Ga", 0.8333, 0.6667, 0.1149], ["Ga", 0.8333, 0.1667, 0.1149], ["N", 0.1667, 0.6667, 0.1291], ["N", 0.3333, 1.0, 0.1291], ["N", 0.1667, 0.1667, 0.1291], ["N", 0.3333, 0.5, 0.1291], ["N", 0.5, 0.8333, 0.1291], ["N", 0.5, 0.3333, 0.1291], ["N", 0.6667, 0.6667, 0.1291], ["N", 0.8333, 1.0, 0.1291], ["N", 0.6667, 0.1667, 0.1291], ["N", 0.8333, 0.5, 0.1291], ["N", 0.0, 0.8333, 0.1291], ["N", 1.0, 0.3333, 0.1291], ["Ga", 0.1667, 0.6667, 0.1723], ["Ga", 0.3333, 1.0, 0.1723], ["Ga", 0.1667, 0.1667, 0.1723], ["Ga", 0.3333, 0.5, 0.1723], ["Ga", 0.5, 0.8333, 0.1723], ["Ga", 0.5, 0.3333, 0.1723], ["Ga", 0.6667, 0.6667, 0.1723], ["Ga", 0.8333, 1.0, 0.1723], ["Ga", 0.6667, 0.1667, 0.1723], ["Ga", 0.8333, 0.5, 0.1723], ["Ga", 0.0, 0.8333, 0.1723], ["Ga", 1.0, 0.3333, 0.1723], ["N", 0.0, 0.5, 0.1865], ["N", 0.1667, 0.8333, 0.1865], ["N", 0.0, 0.0, 0.1865], ["N", 0.1667, 0.3333, 0.1865], ["N", 0.3333, 0.6667, 0.1865], ["N", 0.3333, 0.1667, 0.1865], ["N", 0.5, 0.5, 0.1865], ["N", 0.6667, 0.8333, 0.1865], ["N", 0.5, 0.0, 0.1865], ["N", 0.6667, 0.3333, 0.1865], ["N", 0.8333, 0.6667, 0.1865], ["N", 0.8333, 0.1667, 0.1865], ["Ga", 0.0, 0.5, 0.2298], ["Ga", 0.1667, 0.8333, 0.2298], ["Ga", 0.0, 0.0, 0.2298], ["Ga", 0.1667, 0.3333, 0.2298], ["Ga", 0.3333, 0.6667, 0.2298], ["Ga", 0.3333, 0.1667, 0.2298], ["Ga", 0.5, 0.5, 0.2298], ["Ga", 0.6667, 0.8333, 0.2298], ["Ga", 0.5, 0.0, 0.2298], ["Ga", 0.6667, 0.3333, 0.2298], ["Ga", 0.8333, 0.6667, 0.2298], ["Ga", 0.8333, 0.1667, 0.2298], ["N", 0.1667, 0.6667, 0.2439], ["N", 0.3333, 1.0, 0.2439], ["N", 0.1667, 0.1667, 0.2439], ["N", 0.3333, 0.5, 0.2439], ["N", 0.5, 0.8333, 0.2439], ["N", 0.5, 0.3333, 0.2439], ["N", 0.6667, 0.6667, 0.2439], ["N", 0.8333, 1.0, 0.2439], ["N", 0.6667, 0.1667, 0.2439], ["N", 0.8333, 0.5, 0.2439], ["N", 0.0, 0.8333, 0.2439], ["N", 1.0, 0.3333, 0.2439], ["H", 0.3333, 1.0, 0.2665], ["H", 0.1667, 0.1667, 0.2665], ["H", 0.3333, 0.5, 0.2665], ["H", 0.5, 0.8333, 0.2665], ["H", 0.6667, 0.6667, 0.2665], ["H", 0.6667, 0.1667, 0.2665], ["H", 0.8333, 0.5, 0.2665], ["H", 0.0, 0.8333, 0.2665], ["H", 1.0, 0.3333, 0.2665], ["O", 0.545, 0.8919, 0.831], ["O", 0.0313, 0.9115, 0.7692], ["Zr", 0.1844, 0.5431, 0.6892], ["O", 0.3798, 0.6236, 0.8463], ["Zr", 0.7172, 0.5352, 0.7517], ["O", 0.6867, 0.7329, 0.8471], ["O", 0.3287, 0.1918, 0.9591], ["O", 0.711, 0.8577, 0.7166], ["O", 0.3073, 0.2858, 0.7187], ["O", 0.8722, 0.3903, 0.8566], ["O", 0.8195, 0.1783, 0.9023], ["Zr", 0.3968, 0.7599, 0.7458], ["O", 0.7889, 0.1121, 0.8456], ["O", 0.6413, 0.277, 0.8991], ["Zr", 0.6408, 0.1206, 0.8744], ["Zr", 0.6951, 0.0691, 0.8038], ["O", 0.696, 0.3507, 0.7229], ["Zr", 0.0065, 0.6972, 0.9331], ["O", 0.8128, 0.6725, 0.6607], ["Er", 0.0749, 0.7487, 0.7504], ["O", 0.1697, 0.3674, 0.6631], ["O", 0.1906, 0.7307, 0.9071], ["Er", 0.9891, 0.831, 0.6835], ["O", 0.7588, 0.1493, 0.7195], ["O", 0.5622, 0.5084, 0.7218], ["O", 0.3201, 0.1589, 0.6648], ["Er", 0.6484, 0.6664, 0.6871], ["O", 0.7019, 0.4551, 0.8242], ["O", 0.4455, 0.4098, 0.8406], ["Er", 0.0754, 0.5684, 0.8736], ["O", 0.2143, 0.7132, 0.7163], ["Er", 0.3312, 0.7446, 0.8156], ["Zr", 0.7436, 0.4729, 0.8699], ["Er", 0.324, 0.9263, 0.6896], ["O", 0.5172, 0.4291, 0.7764], ["O", 0.126, 0.4103, 0.8852], ["Er", 0.2177, 0.0948, 0.7473], ["O", 0.0084, 0.0336, 0.959], ["Zr", 0.3601, 0.9038, 0.9246], ["O", 0.4954, 0.9214, 0.7151], ["Zr", 0.8459, 0.8826, 0.7524], ["O", 0.3152, 0.6784, 0.6607], ["Zr", 0.8303, 0.3318, 0.69], ["O", 0.2669, 0.7845, 0.7723], ["O", 0.8392, 0.1852, 0.9612], ["Er", 0.8202, 0.3359, 0.9333], ["O", 0.4124, 0.6311, 0.7793], ["O", 0.6759, 0.3289, 0.6632], ["O", 0.9048, 0.5278, 0.9055], ["Zr", 0.98, 0.2108, 0.87], ["Er", 0.4883, 0.2632, 0.8133], ["Er", 0.5604, 0.5951, 0.8124], ["O", 0.8168, 0.1652, 0.6636], ["O", 0.1514, 0.2781, 0.8423], ["Er", 0.0948, 0.1272, 0.8079], ["O", 0.8556, 0.7088, 0.7242], ["O", 0.8499, 0.0291, 0.7808], ["O", 0.5027, 0.479, 0.9576], ["Zr", 0.3228, 0.43, 0.8721], ["O", 0.0136, 0.388, 0.7154], ["O", 0.4713, 0.9473, 0.9605], ["Er", 0.9658, 0.2335, 0.7504], ["O", 0.6437, 0.3163, 0.9587], ["O", 0.9762, 0.9936, 0.8427], ["O", 0.8994, 0.5586, 0.7677], ["Zr", 0.5551, 0.778, 0.8703], ["O", 0.1535, 0.9201, 0.7168], ["Er", 0.1644, 0.0741, 0.9247], ["O", 0.1133, 0.6147, 0.8267], ["O", 0.6277, 0.4954, 0.9029], ["O", 0.1766, 0.8513, 0.9573], ["Zr", 0.6663, 0.9799, 0.6866], ["Er", 0.9004, 0.4589, 0.8101], ["O", 0.9978, 0.0033, 0.6608], ["O", 0.9919, 0.4908, 0.6644], ["O", 0.2816, 0.1335, 0.7937], ["Er", 0.143, 0.1863, 0.6849], ["O", 0.6536, 0.8321, 0.659], ["Er", 0.8338, 0.0224, 0.9334], ["O", 0.7207, 0.7, 0.7748], ["O", 0.4216, 0.1186, 0.7237], ["O", 0.8351, 0.6751, 0.9568], ["O", 0.9905, 0.5202, 0.9591], ["O", 0.15, 0.8266, 0.6595], ["Zr", 0.4921, 0.3077, 0.9273], ["O", 0.7374, 0.8445, 0.8986], ["O", 0.5167, 0.0019, 0.6615], ["O", 0.8755, 0.269, 0.7904], ["Zr", 0.8869, 0.8378, 0.8701], ["O", 0.0111, 0.0796, 0.7262], ["O", 0.325, 0.2962, 0.9032], ["Zr", 0.5857, 0.1239, 0.7427], ["O", 0.677, 0.8383, 0.9592], ["O", 0.8994, 0.6679, 0.8601], ["Er", 0.5014, 0.3192, 0.6922], ["O", 0.5365, 0.1397, 0.8421], ["O", 0.6095, 0.1946, 0.7837], ["Er", 0.6343, 0.6579, 0.9313], ["O", 0.518, 0.9275, 0.8938], ["O", 0.4601, 0.6159, 0.8988], ["O", 0.5049, 0.483, 0.6623], ["O", 0.0067, 0.0968, 0.8998], ["O", 0.3663, 0.0746, 0.9127], ["O", 0.0105, 0.8526, 0.9072], ["Zr", 0.3682, 0.4429, 0.75], ["O", 0.3448, 0.5736, 0.7214], ["O", 0.5621, 0.9469, 0.7689], ["O", 0.1771, 0.2968, 0.7677]]}, "definitions": "The barrier for holes is the channel's valence edge less the insulator's, and that for electrons is the insulator's conduction edge less the channel's. By our own rule, the glass's valence edge passes over one filled level for every 20 anions, which in oxides usually puts it 0.2 to 0.7 eV under the highest, and with nitrogen can put it further. Its conduction edge passes over up to as many empty levels that are spread over fewer than ten atoms.", "notes_on_the_results": {"caveats": ["Half or more of this design's stacks partly crystallised, so its mean barriers aren't those of a wholly amorphous insulator."]}, "run_times": ["r²SCAN and HSE06 on the channel's crystal in our DFT code (4 atoms): 11 s on 16 vCPUs (Intel Xeon).", "melt, quench and vibrations of the glass with PET-MAD, 6 runs (99 atoms): 2,040 to 2,109 s each on 4 vCPUs (AMD EPYC).", "r²SCAN relaxation of the glass in our DFT code, 6 runs (99 atoms): 225 to 814 s each on 16 vCPUs (AMD EPYC, Intel Xeon).", "levels of the glass in our DFT code, once with HSE06 and twice with dielectric-dependent PBE0, 6 runs (99 atoms): 215 to 430 s each on 16 vCPUs (AMD EPYC, Intel Xeon).", "melt and quench of the insulator on the channel with PET-MAD, 10 runs (276 atoms): 1,455 to 6,956 s each on 16 vCPUs (AMD EPYC).", "r²SCAN relaxation of the stack in our DFT code, 10 runs (366 atoms): 337 to 1,085 s each on 16 vCPUs (AMD EPYC, Intel Xeon)."]}